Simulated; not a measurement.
{"formula": "CaCo4P2", "space_group": "P4_2/mnm", "property": "plasma frequency and Fermi velocity", "method": {"name": "r²SCAN", "program": "The DFT code and BoltzTraP2 26.3.1", "known_error": "In our tests on 28 metals, its plasma frequencies missed the measured ones by 13% in the median and were mostly too high, most of all in the magnets Fe and FeSn, at 1.7 and 2.6 times the measured."}, "notes": ["BoltzTraP2 interpolated the bands from 434 irreducible k-points. The sums over the Fermi surface are at 300 K, without spin–orbit coupling. The plasma frequency is Drude's, unscreened. All electrons are taken to have one mean free path λ, which isn't calculated. Correlations that make electrons heavier are left out.", "These are the figures of the magnetic order that is given, and can change much with that order.", "The remaining notes are on the crystal's structure and ground state.", "r²SCAN puts the magnetic metals Cr, Fe and Co too low in energy beside many of their compounds, so one that has been made can seem unstable, most of all where that element is among its competing phases.", "r²SCAN can give a metal moments that are too large, or that the real one lacks, and can choose the wrong order."], "caution": "The crystal's structure or ground state is in some doubt; see the notes after the results.", "structure": {"cell": {"a": 7.038, "c": 3.574}, "sites": [["Ca", "2a", 0, 0, 0], ["Co", "8i", 0.1584, 0.5795, 0], ["P", "4f", 0.2759, 0.2759, 0]], "relaxed_in": "r²SCAN", "starting_structure": "a calculated one from the Alexandria database"}, "values": {"plasma_frequency_eV": 2.14, "rms_fermi_velocity_1e5_m_per_s": 1.78, "resistivity_times_mean_free_path_1e-16_ohm_m2": 21.9, "lowest_plasma_frequency_eV": 1.54, "highest_plasma_frequency_eV": 3.0, "resistivity_times_mean_free_path_along_best_axis_1e-16_ohm_m2": 11.7, "resistivity_times_mean_free_path_along_worst_axis_1e-16_ohm_m2": 39.0}, "ground_state": {"method": "r²SCAN", "program": "dft", "energy_above_hull_meV_per_atom": 94, "magnetic_order": "antiferromagnetic", "kind_of_order_is_decided_in_this_method": false}, "notes_on_the_results": {"notes": ["The plasma frequency is 1.54 eV in the ab plane and 3.00 along c, with a root mean square of 2.14. On their own k-mesh, these sums have 0.70 states per eV and atom at the Fermi level.", "The resistivity times λ is 39.0 × 10⁻¹⁶ Ω m² in the ab plane and 11.7 along c, with a harmonic mean of 21.9.", "The remaining notes are on the crystal's structure and ground state.", "The magnetic order is undecided, since the lowest states are too close to rank with confidence."]}, "run_times": {"this_property": ["r²SCAN single point with band energies, 5 runs (14 atoms, 504 k-points, spin-polarised): from 26 s (bands at 63 k-points) to 50 s (bands at 320 k-points) on 16 vCPUs (AMD EPYC), summing to 3.3 min.", "BoltzTraP2, band interpolation and Boltzmann transport, 3 runs (14 atoms, 20 bands): from 6 s (63 irreducible k-points) to 9 s (434 irreducible k-points) on 4 vCPUs (AMD EPYC), summing to 21 s.", "Together these used 55 vCPU-minutes."]}}